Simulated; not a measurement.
{"formula": "La2RuPdC", "space_group": "P4/mmm", "property": "plasma frequency and Fermi velocity", "method": {"name": "r²SCAN", "program": "The DFT code and BoltzTraP2 26.3.1", "known_error": "In our tests on 28 metals, its plasma frequencies missed the measured ones by 13% in the median and were mostly too high, most of all in the magnets Fe and FeSn, at 1.7 and 2.6 times the measured."}, "notes": ["BoltzTraP2 interpolated the bands from 195 irreducible k-points. The sums over the Fermi surface are at 300 K, without spin–orbit coupling. The plasma frequency is Drude's, unscreened. All electrons are taken to have one mean free path λ, which isn't calculated. Correlations that make electrons heavier are left out."], "values": {"plasma_frequency_eV": 4.53, "rms_fermi_velocity_1e5_m_per_s": 5.88, "resistivity_times_mean_free_path_1e-16_ohm_m2": 14.6, "lowest_plasma_frequency_eV": 3.43, "highest_plasma_frequency_eV": 6.17, "resistivity_times_mean_free_path_along_best_axis_1e-16_ohm_m2": 8.45, "resistivity_times_mean_free_path_along_worst_axis_1e-16_ohm_m2": 22.9}, "structure": {"cell": {"a": 5.305, "c": 3.857}, "sites": [["La", "2e", 0, 0.5, 0.5], ["Ru", "1a", 0, 0, 0], ["Pd", "1c", 0.5, 0.5, 0], ["C", "1b", 0, 0, 0.5]], "relaxed_in": "r²SCAN", "starting_structure": "a calculated one from the Alexandria database"}, "ground_state": {"method": "r²SCAN", "program": "dft", "energy_above_hull_meV_per_atom": 88, "magnetic_order": "none"}, "notes_on_the_results": {"notes": ["The plasma frequency is 3.43 eV in the ab plane and 6.17 along c, with a root mean square of 4.53. On their own k-mesh, these sums have 0.49 states per eV and atom at the Fermi level.", "The resistivity times λ is 22.9 × 10⁻¹⁶ Ω m² in the ab plane and 8.45 along c, with a harmonic mean of 14.6."]}, "run_times": {"this_property": ["r²SCAN single point with band energies, 3 runs (5 atoms, 432 k-points): from 23 s (bands at 80 k-points) to 44 s (bands at 320 k-points) on 4 vCPUs (Intel Xeon), summing to 92 s.", "BoltzTraP2, band interpolation and Boltzmann transport, 2 runs (5 atoms, 5 bands): 8 s (80 irreducible k-points) and 8 s (195 irreducible k-points) on 4 vCPUs (AMD EPYC).", "Together these used 7.2 vCPU-minutes."]}}